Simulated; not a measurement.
{"formula": "Ca2Ga2O5", "space_group": "Ima2", "property": "vacancy", "of": {"defect": "O vacancy", "site": ["O", "8c", 0.1411, 0.0701, 0.4578], "charge": 0}, "method": {"name": "r²SCAN supercell, relaxed in a fixed cell", "program": "dft", "known_error": "In 25 pure metals the vacancy's energy was 0.3 eV from the measured one on average and up to 1.1 eV off, and O's in twelve oxides 0.8 eV and up to 1.9; no alloy or metallic compound was checked, and of magnetic compounds only two oxides, whose O vacancies were 0.3 and 0.9 eV too high."}, "notes": ["It is in a supercell of 90 atoms that repeats every 11.2 Å.", "In the compound the chemical potential of O is at most its element's, and wherever it is lower, the vacancy costs less by as much.", "Only the neutral defect was calculated, though in a crystal with a gap a charged one may cost less.", "An element's sites are numbered in the order in which the structure lists them.", "The remaining notes are on the crystal's structure and ground state.", "The gap in r²SCAN is typically 20 to 30% too narrow, by our tests."], "structure": {"cell": {"a": 14.58, "b": 5.571, "c": 5.352}, "sites": [["Ca", "8c", 0.1071, 0.0276, 0], ["Ga", "4a", 0, 0, 0.4883], ["Ga", "4b", 0.25, 0.5707, 0.0353], ["O", "4b", 0.25, 0.6237, 0.3853], ["O", "8c", 0.0142, 0.7457, 0.24], ["O", "8c", 0.1411, 0.0701, 0.4578]], "relaxed_in": "r²SCAN", "starting_structure": "a calculated one from the Materials Project"}, "values": {"formation_energy_with_its_atom_put_in_its_element_eV": 4.47, "the_same_with_no_atom_moved_eV": 5.17, "element_as": "O₂ molecules", "change_of_net_moment_muB": 0.0}, "ground_state": {"method": "r²SCAN", "program": "dft", "energy_above_hull_meV_per_atom": 9, "magnetic_order": "none"}, "notes_on_the_results": {"notes": ["Of the sites that DFT relaxed, the cheapest is O3.", "Relaxing moves the nearest atoms: 2 Ga by between 0.26 Å inwards and 0.22 Å outwards.", "The crystal's gap in r²SCAN is 3.00 eV, and the vacancy leaves 2.0 electrons in it, about 0.9 eV above the valence band.", "A learned potential (PET-OMat) gave DFT its first guesses, and found no other low minimum by pushing the atoms around this vacancy. From the undistorted crystal, DFT reached the same energy. Also relaxed: O1, 0.53 eV higher (its largest move is Ga's 0.29 Å and its shortest new contact is Ga–Ga at 2.77 Å); O2, 1.04 eV higher (its largest move is Ga's 0.21 Å and its highest filled level lies about 1.7 eV above the valence band)."]}, "run_times": {"this_property": ["The learned potential PET-OMat, relaxations of a supercell with a vacancy (89 atoms, 3 defect positions): 59 s on 16 vCPUs (AMD EPYC).", "r²SCAN relaxation in a fixed cell, 5 runs (8 k-points): from 31 s (90 atoms, 5 steps) to 67 s (89 atoms, 9 steps) on 16 vCPUs (AMD EPYC), summing to 3.9 min.", "r²SCAN single point, 12 runs (89 atoms): from 23 s (8 k-points) to 79 s (8 k-points, spin-polarised) on 16 vCPUs, summing to 8.6 min.", "r²SCAN single point, 2 runs (18 atoms): 18 s (40 k-points) and 22 s (80 k-points) on 4 vCPUs (AMD EPYC).", "Together these used 3.6 vCPU-hours.", "Its runs, timed or not, include those on the perfect crystal, but not any shared ones behind its element's energy."]}}